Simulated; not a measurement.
{"formula": "MgIr2Si2", "space_group": "I4/mmm", "property": "orbital make-up of the electronic states", "method": {"name": "r²SCAN, with Löwdin's projections of the states", "program": "our DFT code", "known_error": "In our tests on 61 crystals, our DFT code and VASP agreed within 0.05 eV on a centre and 1 point on a share nine times in ten, but another choice of orbitals often changes a share by 10 to 60% of itself, and typically moves a centre by 0.1 eV, or by 0.3 for an early metal's d and 0.7 for a metal's p."}, "notes": ["Our DFT code projects the states on free atoms' orbitals, made orthogonal by Löwdin's method, and our own script averages over energy, so counts and shares are approximate.", "A shell's centre is the mean energy of the middle 80% of its filled states, over all its element's atoms, and its marks are the means around their 10% and 90% points. Its count includes its share of the bonds, so a formally empty shell has one too.", "Energies are from the Fermi level, and states are counted down to −12 eV, or −17 for Si 3p. A shell may have gaps between its marks, so its centre is a mean and needn't be a level. Weight in a distant band can pull a mark far out, and the centre too.", "Densities of states are of both spins, and are converged to about 5%, except beside narrow peaks and in dips. Those at the Fermi level are averaged over about 0.1 eV, so beside a steep edge they take in its tail.", "The rest of the states lies in shells that aren't named, such as most elements' outer s, or in no orbital, as between the atoms. Most metals' empty p shells aren't projected on, so their neighbours' counts and shares take in part of that weight.", "These states are calculated without spin–orbit coupling, which would split Ir 5d."], "caution": "The crystal's structure or ground state is in some doubt; see the notes after the results.", "values": {"filled_shells": {"Ir 5d": {"electrons_per_atom": 8.3, "centre_eV": -3.73, "lower_mark_eV": -6.2, "upper_mark_eV": -1.8}, "Si 3p": {"electrons_per_atom": 2.7, "centre_eV": -5.55, "lower_mark_eV": -9.9, "upper_mark_eV": -1.6}}, "states_at_the_fermi_level_per_eV_per_atom": 0.36, "mean_states_per_eV_per_atom_in_ranges_from_the_fermi_level": {"−1.5 to 0 eV": 0.28, "−0.3 to 0 eV": 0.42, "0 to 0.3 eV": 0.33, "0 to 1.5 eV": 0.34}, "shares_at_the_fermi_level_percent": {"Ir 5d": 40, "Si 3p": 24, "the rest": 36}, "states_at_the_fermi_level_per_eV_per_atom_of_its_element": {"Ir 5d": 0.36, "Si 3p": 0.21}}, "structure": {"cell": {"a": 3.679, "c": 11.501}, "sites": [["Mg", "2a", 0, 0, 0], ["Ir", "4e", 0, 0, 0.3804], ["Si", "4d", 0, 0.5, 0.25]], "relaxed_in": "r²SCAN", "starting_structure": "a calculated one from the Alexandria database"}, "ground_state": {"method": "r²SCAN", "program": "our DFT code", "energy_above_hull_meV_per_atom": 87, "magnetic_order": "none"}, "notes_on_the_results": {"notes": ["Within 1.5 eV of the Fermi level the density of states, per eV and atom and averaged over about 0.1 eV, is highest (0.46) at the upper end of that range. Within 1.5 eV of the Fermi level it is lowest (0.16) at −0.70 eV.", "The remaining notes are on the crystal's structure and ground state.", "Another structure of this formula, one from Alexandria in space group P4/nmm, lies 59 meV per atom below the crystal."]}, "run_times": {"this_property": ["Our DFT code, r²SCAN single point with density of states (5 atoms, 10×10×10 k-mesh, 19×19×19 k-mesh for the density of states): 9 s on 16 vCPUs (Intel Xeon)."]}}